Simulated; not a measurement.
{"formula": "C12H8Cl2N2O2Os", "space_group": "Pc", "property": "effective masses", "method": {"name": "r²SCAN+rVV10 without spin–orbit coupling or phonons, as the bare bands' conductivity masses, averaged over each edge's carriers at 300 K", "program": "The DFT code and BoltzTraP2 26.3.1"}, "notes": ["A carrier's mass is the harmonic mean over directions.", "The distance to the next band is the least at one k-point, among the states within 0.1 eV of the edge.", "A density-of-states mass gives the effective density of states at 300 K, and can lie under the conductivity mass where a band isn't parabolic.", "Spin–orbit coupling on its heavy atoms can change the masses markedly.", "Values are capped at 50 mₑ. A heavier mass is only rough, and the interpolation's noise can make it far too light.", "Coordinates of k are in the reciprocal axes of the conventional cell.", "The remaining notes are on the crystal's structure and ground state.", "In a crystal of molecules, the gap in r²SCAN+rVV10 was typically 35 to 45% narrower than by G₀W₀ in our tests."], "values": {"electron_mass_mₑ": 6.0, "electron_masses_by_direction_mₑ": {"along b": 2.2, "at 3° from a": 20, "at 3° from the normal to the ab plane": "over 50"}, "electron_density_of_states_mass_mₑ": 8.8, "effective_density_of_conduction_states_at_300_K_per_cm3": 6.6e+20, "conduction_bottom_at": "zone-boundary point k = (0.5, 0.5, 0)", "distance_to_the_next_conduction_band_eV": 0.0, "hole_mass_mₑ": 11, "hole_masses_by_direction_mₑ": {"along c": 4.2, "along b": 25, "normal to the bc plane": "over 50"}, "hole_density_of_states_mass_mₑ": 9.4, "effective_density_of_valence_states_at_300_K_per_cm3": 7.2e+20, "valence_top_at": "Γ", "distance_to_the_next_valence_band_eV": 0.0}, "structure": {"cell": {"a": 8.1, "b": 6.789, "c": 12.966, "beta": 113.48}, "sites": [["N", "2a", 0, 0.0604, 0], ["N", "2a", 0.0127, 0.3949, 0.8987], ["H", "2a", 0.1355, 0.1698, 0.6045], ["H", "2a", 0.165, 0.3873, 0.3664], ["H", "2a", 0.55, 0.1148, 0.8725], ["H", "2a", 0.5602, 0.3808, 0.8019], ["H", "2a", 0.5596, 0.1941, 0.4717], ["H", "2a", 0.5928, 0.3064, 0.2196], ["H", "2a", 0.8614, 0.3414, 0.5929], ["H", "2a", 0.9057, 0.1878, 0.2492], ["Os", "2a", 0.231, 0.2175, 0.0056], ["C", "2a", 0.0046, 0.109, 0.5543], ["C", "2a", 0.03, 0.4357, 0.351], ["C", "2a", 0.3971, 0.0388, 0.0993], ["C", "2a", 0.4174, 0.3721, 1.0017], ["C", "2a", 0.6788, 0.052, 0.9251], ["C", "2a", 0.6841, 0.1229, 0.4813], ["C", "2a", 0.6931, 0.4334, 0.8156], ["C", "2a", 0.7121, 0.3902, 0.268], ["C", "2a", 0.8389, 0.1421, 0.9361], ["C", "2a", 0.8458, 0.3278, 0.881], ["C", "2a", 0.8496, 0.2045, 0.5476], ["C", "2a", 0.8826, 0.3243, 0.2845], ["O", "2a", 0.4967, 0.076, 0.6566], ["O", "2a", 0.5334, 0.4684, 0.9996], ["Cl", "2a", 0.2025, 0.0428, 0.8379], ["Cl", "2a", 0.2103, 0.4064, 0.1573]], "relaxed_in": "r²SCAN+rVV10", "starting_structure": "a measured one from the Crystallography Open Database"}, "ground_state": {"method": "r²SCAN+rVV10", "program": "dft", "energy_above_hull_meV_per_atom": 218, "magnetic_order": "none"}, "notes_on_the_results": {"notes": ["Electrons, whose edge lies at the zone-boundary point k = (0.5, 0.5, 0): 2.25 mₑ along b, 19.9 at 3° from a and 170 at 3° from the normal to the ab plane, with a harmonic mean of 5.98. Their density-of-states mass, with all bands and valleys, is 8.80 mₑ. At the edge's own wavevector, the next band lies 0.01 eV higher. Among the states within 0.1 eV of the edge, that vertical distance falls to zero.", "Holes, whose edge lies at Γ: 4.16 mₑ along c, 24.9 along b and 350 normal to the bc plane, with a harmonic mean of 10.6. Their density-of-states mass, with all bands and valleys, is 9.39 mₑ. At the edge's own wavevector, the next band lies 0.17 eV lower. Among the states within 0.1 eV of the edge, that vertical distance falls to zero."], "on_the_method": {"known_error": "We have no test on crystals of molecules or on bands as narrow as its electrons' and holes', whose masses depend strongly on the functional, and whose real carriers often hop as small polarons."}}, "run_times": {"this_property": ["r²SCAN+rVV10 single point with band energies, 5 runs (54 atoms, 18 k-points): from 31 s (bands at 28 k-points) to 3.8 min (bands at 320 k-points) on 16 vCPUs (Intel Xeon), summing to 11 min.", "BoltzTraP2, band interpolation and Boltzmann transport (54 atoms, 6 bands, 290 irreducible k-points): 4 s on 4 vCPUs (AMD EPYC).", "Together these used 3.0 vCPU-hours."]}}